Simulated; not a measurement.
{"formula": "Y2GeTaN5", "space_group": "Cmc2_1", "property": "Seebeck coefficient against doping and temperature", "of": {"carriers": "holes"}, "method": {"name": "Boltzmann equation at a constant relaxation time, on HSE06's bands with spin–orbit coupling, as our own script fitted them to its levels and r²SCAN's", "program": "The DFT code and BoltzTraP2 26.3.1", "known_error": "In our tests on 16 doped crystals with gaps under 1 eV in r²SCAN, it missed 66 measured coefficients by 20 μV/K in the median, and nine in ten by under 70. Our checks add no k-points between the lines that a note describes, so a value can occasionally be off by several times what they show, above all where many bands cross near an edge, as in a supercell."}, "notes": ["Each mass is that of one parabolic band with as many holes and the same conductivity or Seebeck coefficient.", "The values without an axis are for grains of all orientations side by side.", "While one sign of carrier conducts, the coefficient depends on how the relaxation time changes with energy, and not on its length. The second set of values has scattering in proportion to the density of states, which in doped crystals missed measurements by more, nearly always falling short, and sometimes had the wrong sign.", "Doping only moves the Fermi level in the static crystal's bands, which is crude at 10²¹ per cm³. Phonon drag and polarons are left out, and whether the crystal can be so doped or so heated isn't calculated."], "caution": "Some of these results are doubtful; see the notes after them.", "structure": {"cell": {"a": 3.16, "b": 13.604, "c": 10.119}, "sites": [["Y", "4a", 0, 0.1177, 0], ["Y", "4a", 0, 0.1297, 0.4322], ["Ge", "4a", 0, 0.4918, 0.2387], ["Ta", "4a", 0, 0.2249, 0.7072], ["N", "4a", 0, 0.0587, 0.6672], ["N", "4a", 0, 0.2854, 0.0694], ["N", "4a", 0, 0.2959, 0.342], ["N", "4a", 0, 0.3705, 0.7017], ["N", "4a", 0, 0.4998, 0.4209]], "relaxed_in": "r²SCAN", "starting_structure": "a calculated one from the Alexandria database"}, "values": {"net_doping_per_cm3": [1e+18, 1e+19, 1e+20, 1e+21], "seebeck_coefficient_microvolt_per_K": {"300 K": [468, 274, 112, 43], "600 K": [578, 382, 201, 80], "900 K": [638, 454, 264, 114]}, "seebeck_coefficient_with_scattering_by_density_of_states_microvolt_per_K": {"300 K": [413, 220, 63, 2], "600 K": [503, 306, 123, 6], "900 K": [530, 364, 174, 26]}, "seebeck_coefficient_by_axis_microvolt_per_K": {"a": {"300 K": [472, 278, 114, 44], "600 K": [579, 383, 200, 88], "900 K": [632, 459, 270, 131]}, "b": {"300 K": [476, 283, 128, 53], "600 K": [614, 418, 240, 90], "900 K": [678, 488, 296, 118]}, "c": {"300 K": [463, 269, 105, 34], "600 K": [564, 368, 185, 63], "900 K": [624, 433, 243, 93]}}, "conductivity_over_relaxation_time_1e18_per_ohm_m_s": {"300 K": [0.036, 0.35, 3.2, 23], "600 K": [0.03, 0.3, 2.8, 20], "900 K": [0.025, 0.25, 2.4, 18]}, "conductivity_over_relaxation_time_by_axis_1e18_per_ohm_m_s": {"a": {"300 K": [0.037, 0.37, 3.4, 23], "600 K": [0.032, 0.32, 3.0, 21], "900 K": [0.027, 0.27, 2.6, 19]}, "b": {"300 K": [0.016, 0.16, 1.5, 20], "600 K": [0.016, 0.16, 1.6, 17], "900 K": [0.016, 0.16, 1.6, 14]}, "c": {"300 K": [0.054, 0.53, 4.6, 25], "600 K": [0.043, 0.42, 3.8, 22], "900 K": [0.033, 0.32, 3.0, 19]}}, "undoped_seebeck_coefficient_microvolt_per_K": {"600 K": -390, "900 K": -314}, "undoped_seebeck_coefficient_with_scattering_by_density_of_states_microvolt_per_K": {"600 K": -721, "900 K": -546}, "undoped_seebeck_coefficient_by_axis_microvolt_per_K": {"a": {"600 K": -667, "900 K": -499}, "b": {"600 K": null, "900 K": null}, "c": {"600 K": null, "900 K": null}}, "undoped_conductivity_over_relaxation_time_1e18_per_ohm_m_s": {"600 K": 6.4e-05, "900 K": 0.0048}, "undoped_conductivity_over_relaxation_time_by_axis_1e18_per_ohm_m_s": {"a": {"600 K": 0.00011, "900 K": 0.0084}, "b": {"600 K": 2.7e-05, "900 K": 0.002}, "c": {"600 K": 5.7e-05, "900 K": 0.0041}}, "undoped_carriers_of_each_sign_per_cm3": {"600 K": 670000000000000.0, "900 K": 5.5e+16}, "fermi_level_below_the_valence_band_top_eV": {"300 K": [-0.08, -0.01, 0.08, 0.29], "600 K": [-0.21, -0.09, 0.04, 0.27], "900 K": [-0.39, -0.21, -0.02, 0.23]}, "conductivity_mass_in_electron_masses": {"300 K": [0.79, 0.8, 0.89, 1.2], "600 K": [0.93, 0.93, 1.0, 1.4], "900 K": [1.1, 1.1, 1.2, 1.6]}, "seebeck_mass_in_electron_masses": {"300 K": [0.82, 0.83, 0.89, 1.5], "600 K": [0.96, 0.97, 1.0, 1.4], "900 K": [1.1, 1.1, 1.2, 1.4]}, "highest_power_factor_over_relaxation_time_1e10_W_per_m_K2_s": {"300 K": 5.1, "600 K": 15, "900 K": 24}, "doping_at_that_power_factor_per_cm3": {"300 K": 6e+20, "600 K": 5e+20, "900 K": 6e+20}, "seebeck_coefficient_at_that_power_factor_microvolt_per_K": {"300 K": 58, "600 K": 111, "900 K": 144}, "with_a_coefficient_of_at_least_100_microvolt_per_K": {"highest_power_factor_over_relaxation_time_1e10_W_per_m_K2_s": {"300 K": 4.0}, "doping_at_that_power_factor_per_cm3": {"300 K": 8e+19}, "seebeck_coefficient_at_that_power_factor_microvolt_per_K": {"300 K": 127}}, "gap_of_these_bands_eV": 1.14}, "ground_state": {"method": "r²SCAN", "program": "dft", "energy_above_hull_meV_per_atom": 0, "magnetic_order": "none"}, "notes_on_the_results": {"notes": ["The bands are r²SCAN's, corrected by a fit to HSE06's own levels at 39 k-points. Near the edges the fit misses a point that is left out of it by about 2 meV, on average.", "The bands have a gap of 1.14 eV, against a gap of 0.62 eV in r²SCAN with spin–orbit coupling.", "Within 0.3 eV of their top, the valence bands have maxima at Γ (one valley) and at Γ (one valley, 0.19 eV lower).", "The sums count the calculated bands' states within 1.2 eV of the band edges, with BoltzTraP2's limit on the Fermi function's argument (fd._FD_XMAX) set to 60. For the second set, our script finds the mean squared velocity at each energy in bins of 0.005 meV, on up to eight randomly shifted k-meshes.", "BoltzTraP2 interpolated the bands from 791 k-points that symmetry leaves distinct, and misses further points near the edges by about 1 meV. The crystal's lattice planes lie up to 10.1 Å apart, so each k-point near a band edge was put on a line of 16 across the zone, at right angles to those planes. As a check, the sums were repeated with lines of half as many, and with a Fourier series that is smoother from one line to the next, each time with other random shifts. That changes the given tables of Seebeck coefficients and conductivities by 4% or less, with a coefficient's size taken as at least 86 μV/K and at most 500. Any that it changes by over 5%, or doesn't give, is null, as is an axis's coefficient wherever its conductivity is. So is any mass or power factor that rests on one, or itself changes by over 10%, or whose best doping isn't settled.", "The undoped crystal's own electrons and holes change the coefficient by 10 μV/K or more up to 10¹⁸ per cm³ at 900 K, and the second set's often at heavier doping and lower temperature too. Those values hang on the gap, and on giving electrons and holes the same relaxation time.", "The undoped values hang on the gap, and the coefficient above all on the assumption that electrons and holes have the same relaxation time. At 600 and 900 K they hold only for a perfect crystal, since a real one's defects can outnumber so few carriers. At 300 K so few carriers cross the gap that they aren't given.", "The highest power factor is sought among the dopings of 10¹⁷ to 10²¹ per cm³ that give the coefficient the carriers' own sign, and leave the Fermi level within 0.5 eV of the gap. At 300 K its coefficient is under 100 μV/K in size, so the carriers' own conduction of heat would leave a poor thermoelectric.", "The remaining notes are on the crystal's structure and ground state.", "At its size, the gap in r²SCAN is typically 20 to 40% too narrow, by our tests, and can be under half the real one."]}, "run_times": {"this_property": ["r²SCAN+SOC single point with band energies, 6 runs (18 atoms, 120 k-points): from 24 s (bands at 12 k-points) to 56 s (bands at 87 k-points) on 16 vCPUs (AMD EPYC), summing to 3.8 min.", "Gaussian-process model of a hybrid's correction to the bands, 3 runs: 2 s each on 4 vCPUs, summing to 6 s.", "HSE06+SOC single point with band energies, 2 runs (18 atoms, 20 k-points, light settings): 2.6 min (bands at 12 k-points) and 3.0 min (bands at 18 k-points) on 16 vCPUs (AMD EPYC).", "r²SCAN+SOC single point with band energies, 6 runs (18 atoms, 120 k-points, bands at 95 k-points): 66 s to 6.9 min each on 16 vCPUs (Intel Xeon), summing to 17 min.", "BoltzTraP2, band interpolation and Boltzmann transport, 3 runs (18 atoms, 20 bands): from 32 s to 50 s (both of those: 791 irreducible k-points) on 4 vCPUs (AMD EPYC), summing to 2.0 min.", "BoltzTraP2, band interpolation and search for valleys (18 atoms, 20 bands, 227 irreducible k-points): 10 s on 4 vCPUs (AMD EPYC).", "Together these used 7.1 vCPU-hours."]}}